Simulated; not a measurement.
{"material": "amorphous Ti₁O₁.₂₂N₀.₅₂ on Si", "family": "amorphous insulators on silicon, germanium and other cubic channels", "design": {"channel": "Si", "host": "Ti", "guest": null, "share": 0.2, "nitrogen": 0.3}, "what": "one periodic stack of amorphous Ti₁O₁.₂₂N₀.₅₂ and Si(001), with two interfaces", "formula": "Ti45N28O64Si88", "method": "A stack is periodic, with two abrupt interfaces on Si(001), and has no native oxide, interlayer, hydrogen or fixed charge. The insulator has just enough extra anions to take the electrons of the faces' cut bonds. The insulator was melted and quenched between the faces by the learned potential PET-MAD, with every mass set to 25 u, under restraints that keep the channel whole, its back bonds free of anions, the anions apart and the film unpolarised. Then r²SCAN relaxed it for up to about eight steps at one k-point, with the channel's inner planes held, and lined up the two sides by the potentials at their atoms. The insulator's edges are medians over 6 cells of the glass alone, which PET-MAD quenched and r²SCAN relaxed. They are from PBE0 with 1/ε∞ of exact exchange, in one snapshot of PET-MAD's zero-point and 300 K vibrations. The channel's edges are HSE06's at r²SCAN's lattice, with the valence edge raised as spin–orbit coupling raises r²SCAN's. The code is our DFT code, but for the channel's lattice and spin–orbit shift and the glass's ε∞, which are VASP's.", "check_against_measurements": {"summary": "This method failed its check, against internal photoemission from one group on 12 channels and photoemission from seven groups on silicon. Between channels, a change in the insulator's conduction edge over the channel's valence edge was 0.68 eV off (root mean square), where 0.5 was allowed and predicting no change gives 0.70. A change of insulator was 0.69 eV off for electrons, against 0.64, and 0.87 for holes, against 0.92. Without silica, both were about twice as far off as predicting no change. Against internal photoemission, the conduction edges of insulators other than silica lay 0.5 eV too low on silicon, on average, and 0.5 eV too high on germanium. Barriers for holes were 0.7 eV too high on average, and Al₂O₃'s and HfO₂'s on silicon 0.9 to 2.3 eV too high. Nine of the alloy channels weren't compared, SiGe among them. The channel's gap, which the barrier for electrons subtracts, is unchecked, as are the density, the permittivity and the bonds.", "properties": {}}, "caveats": ["The potential feels no long-range field, and it sets where the ions near the interface end up, and so the interface's dipole. Melting eight pairs again in r²SCAN moved their mean barriers by up to 0.7 eV, and the standard errors leave that out.", "A stack has a gap if r²SCAN gives it over 0.3 eV at its one k-point. The others are averaged in, and the mean is unsound if they are the majority.", "By our own rule, a cell is partly crystallised if its cations' strongest Bragg peak is over half a perfect crystal's. Glassy ones have 0.15 to 0.4 of it, and some lie between.", "The hybrid's gaps of these glasses can miss those of real films by about 2 eV either way. Silica's is 9.9 eV against a measured 8.9 (Afanas'ev and Stesmans, 2000)."], "against_photoemission": "This very pair wasn't compared. In the check's TiO₂ on Si, the barrier for holes is 1.13 eV above one group's measured value. Nitrogen moves the valence edge, and this design may miss by another amount.", "this_stack": {"electron_barrier_ev": null, "hole_barrier_ev": null, "r2scan_gap_at_one_k_point_ev": 0.23}, "mean_of_all_stacks": {"electron_barrier_ev": null, "hole_barrier_ev": null, "percent_with_a_gap": 0.0}, "partly_crystallised": false, "strongest_bragg_peak_of_the_cations": 0.189, "mean_atom_of_the_channel_faces": {"bonds_to_insulator_anions": 2.0, "bonds_to_insulator_cations": 0.125, "bonds_along_the_face": 0.0, "share_with_under_four_bonds": 0.0}, "largest_force_left_ev_angstrom": 0.043, "quench_ps": 14.4, "structure_from_learned_potential": {"lattice_angstrom": [[10.88, 0.0, 0.0], [0.0, 10.88, 0.0], [0.0, 0.0, 30.122]], "sites_fractional": [["Si", 0.983, 0.9756, 0.4476], ["Si", 0.2732, 0.273, 0.4581], ["Si", 0.9656, 0.4902, 0.4616], ["Si", 0.2639, 0.7598, 0.4534], ["Si", 0.4561, 0.9879, 0.4491], ["Si", 0.7629, 0.2789, 0.4497], ["Si", 0.4826, 0.4747, 0.4514], ["Si", 0.7729, 0.7753, 0.4538], ["Si", 0.1242, 0.3862, 0.4158], ["Si", 0.3575, 0.1301, 0.4044], ["Si", 0.1233, 0.8639, 0.405], ["Si", 0.3726, 0.6197, 0.4079], ["Si", 0.625, 0.381, 0.4029], ["Si", 0.8726, 0.1268, 0.4082], ["Si", 0.6189, 0.8796, 0.4112], ["Si", 0.8726, 0.6264, 0.4086], ["Si", 0.0046, 0.2542, 0.3652], ["Si", 0.2431, 0.9963, 0.3603], ["Si", 0.9976, 0.7438, 0.3608], ["Si", 0.2448, 0.4992, 0.3632], ["Si", 0.4977, 0.248, 0.3613], ["Si", 0.7462, 0.0009, 0.3631], ["Si", 0.5013, 0.748, 0.3636], ["Si", 0.7516, 0.505, 0.3604], ["Si", 0.125, 0.125, 0.316], ["Si", 0.375, 0.375, 0.316], ["Si", 0.125, 0.625, 0.316], ["Si", 0.375, 0.875, 0.316], ["Si", 0.625, 0.125, 0.316], ["Si", 0.875, 0.375, 0.316], ["Si", 0.625, 0.625, 0.316], ["Si", 0.875, 0.875, 0.316], ["Si", 0.0, 0.0, 0.2709], ["Si", 0.25, 0.25, 0.2709], ["Si", 0.0, 0.5, 0.2709], ["Si", 0.25, 0.75, 0.2709], ["Si", 0.5, 0.0, 0.2709], ["Si", 0.75, 0.25, 0.2709], ["Si", 0.5, 0.5, 0.2709], ["Si", 0.75, 0.75, 0.2709], ["Si", 0.125, 0.375, 0.2257], ["Si", 0.375, 0.125, 0.2257], ["Si", 0.125, 0.875, 0.2257], ["Si", 0.375, 0.625, 0.2257], ["Si", 0.625, 0.375, 0.2257], ["Si", 0.875, 0.125, 0.2257], ["Si", 0.625, 0.875, 0.2257], ["Si", 0.875, 0.625, 0.2257], ["Si", 0.0, 0.25, 0.1806], ["Si", 0.25, 0.0, 0.1806], ["Si", 0.0, 0.75, 0.1806], ["Si", 0.25, 0.5, 0.1806], ["Si", 0.5, 0.25, 0.1806], ["Si", 0.75, 0.0, 0.1806], ["Si", 0.5, 0.75, 0.1806], ["Si", 0.75, 0.5, 0.1806], ["Si", 0.125, 0.125, 0.1354], ["Si", 0.375, 0.375, 0.1354], ["Si", 0.125, 0.625, 0.1354], ["Si", 0.375, 0.875, 0.1354], ["Si", 0.625, 0.125, 0.1354], ["Si", 0.875, 0.375, 0.1354], ["Si", 0.625, 0.625, 0.1354], ["Si", 0.875, 0.875, 0.1354], ["Si", 0.0043, 0.9971, 0.0902], ["Si", 0.251, 0.2484, 0.0894], ["Si", 0.0062, 0.4981, 0.0896], ["Si", 0.2491, 0.7454, 0.0897], ["Si", 0.5, 0.0017, 0.0911], ["Si", 0.7497, 0.2492, 0.0894], ["Si", 0.5045, 0.5002, 0.0885], ["Si", 0.7502, 0.7465, 0.0902], ["Si", 0.1335, 0.3759, 0.0426], ["Si", 0.3756, 0.121, 0.0447], ["Si", 0.1258, 0.8695, 0.0441], ["Si", 0.3776, 0.626, 0.0437], ["Si", 0.6318, 0.3762, 0.0418], ["Si", 0.8789, 0.1229, 0.0461], ["Si", 0.6217, 0.8744, 0.0474], ["Si", 0.8776, 0.6205, 0.0459], ["Si", 0.9885, 0.2632, 0.0017], ["Si", 0.2745, 0.9717, 0.0004], ["Si", 0.9766, 0.7651, 0.9994], ["Si", 0.287, 0.4748, 0.9963], ["Si", 0.4886, 0.26, 0.0001], ["Si", 0.7683, 0.976, 0.0041], ["Si", 0.4824, 0.774, 0.9995], ["Si", 0.7849, 0.477, 0.9968], ["O", 0.6121, 0.8318, 0.896], ["O", 0.4946, 0.8074, 0.532], ["N", 0.3544, 0.3901, 0.641], ["N", 0.4849, 0.5914, 0.6772], ["Ti", 0.65, 0.3523, 0.8459], ["N", 0.1188, 0.9105, 0.6271], ["Ti", 0.147, 0.0899, 0.5354], ["N", 0.8875, 0.368, 0.9799], ["O", 0.5866, 0.1858, 0.8583], ["O", 0.6066, 0.967, 0.8074], ["Ti", 0.7892, 0.9016, 0.9069], ["O", 0.5955, 0.0038, 0.5748], ["N", 0.5235, 0.8077, 0.7389], ["N", 0.4118, 0.344, 0.4729], ["Ti", 0.646, 0.6438, 0.9136], ["Ti", 0.4416, 0.9618, 0.5464], ["Ti", 0.0159, 0.1727, 0.8082], ["O", 0.2073, 0.1654, 0.6031], ["Ti", 0.3242, 0.6001, 0.8963], ["N", 0.2869, 0.3387, 0.7482], ["O", 0.8602, 0.8628, 0.987], ["O", 0.5463, 0.1995, 0.955], ["Ti", 0.3796, 0.4519, 0.7058], ["O", 0.118, 0.5842, 0.7772], ["N", 0.2788, 0.8536, 0.6892], ["Ti", 0.8772, 0.6893, 0.6543], ["N", 0.8079, 0.7237, 0.8877], ["Ti", 0.3121, 0.9192, 0.9133], ["O", 0.7505, 0.2877, 0.9035], ["O", 0.9911, 0.7742, 0.5524], ["O", 0.394, 0.9923, 0.6134], ["O", 0.216, 0.6987, 0.5993], ["Ti", 0.6678, 0.1797, 0.698], ["O", 0.637, 0.5508, 0.7567], ["N", 0.2527, 0.7595, 0.9024], ["O", 0.3237, 0.2147, 0.8397], ["O", 0.7399, 0.7116, 0.5023], ["O", 0.2629, 0.5277, 0.9468], ["O", 0.5484, 0.0361, 0.6926], ["N", 0.2579, 0.523, 0.8439], ["N", 0.2115, 0.6884, 0.5], ["Ti", 0.9796, 0.9112, 0.5924], ["Ti", 0.8768, 0.9528, 0.6957], ["O", 0.2572, 0.6041, 0.6744], ["O", 0.0208, 0.6985, 0.6915], ["Ti", 0.0759, 0.0669, 0.9126], ["O", 0.9919, 0.271, 0.753], ["O", 0.8878, 0.502, 0.7171], ["N", 0.1776, 0.9822, 0.869], ["O", 0.1202, 0.3383, 0.8196], ["Ti", 0.9743, 0.6164, 0.7477], ["O", 0.913, 0.5031, 0.801], ["Ti", 0.1261, 0.6357, 0.5447], ["O", 0.9909, 0.1826, 0.8699], ["O", 0.0311, 0.9409, 0.7218], ["O", 0.756, 0.8882, 0.728], ["N", 0.3724, 0.5907, 0.7562], ["Ti", 0.3991, 0.7182, 0.7101], ["Ti", 0.2872, 0.055, 0.827], ["O", 0.4924, 0.4044, 0.8182], ["O", 0.1979, 0.4732, 0.5827], ["N", 0.8694, 0.8615, 0.6406], ["O", 0.4151, 0.9665, 0.8644], ["Ti", 0.3115, 0.3623, 0.8117], ["Ti", 0.0738, 0.4898, 0.8373], ["Ti", 0.241, 0.0195, 0.6409], ["Ti", 0.5365, 0.5842, 0.8145], ["Ti", 0.8594, 0.372, 0.7605], ["O", 0.2664, 0.9814, 0.5428], ["N", 0.9745, 0.5559, 0.5143], ["O", 0.1226, 0.32, 0.6731], ["Ti", 0.2022, 0.3284, 0.6206], ["O", 0.8678, 0.3753, 0.467], ["N", 0.1513, 0.0976, 0.7818], ["N", 0.478, 0.0692, 0.4981], ["O", 0.8768, 0.8801, 0.4661], ["N", 0.764, 0.2921, 0.8071], ["Ti", 0.2676, 0.6625, 0.7965], ["N", 0.6498, 0.7262, 0.8116], ["O", 0.5633, 0.694, 0.9649], ["O", 0.3859, 0.3638, 0.9876], ["N", 0.7217, 0.6539, 0.6813], ["O", 0.4183, 0.72, 0.83], ["N", 0.9906, 0.4531, 0.892], ["Ti", 0.1902, 0.951, 0.7408], ["Ti", 0.5539, 0.9865, 0.6312], ["Ti", 0.6831, 0.7376, 0.7435], ["O", 0.2128, 0.818, 0.7785], ["O", 0.7229, 0.0166, 0.9533], ["O", 0.753, 0.0303, 0.872], ["Ti", 0.7969, 0.6455, 0.8296], ["O", 0.521, 0.3626, 0.703], ["Ti", 0.6599, 0.4852, 0.6998], ["O", 0.2125, 0.2242, 0.5048], ["O", 0.4677, 0.605, 0.5852], ["N", 0.3876, 0.881, 0.9759], ["O", 0.0675, 0.031, 0.4865], ["Ti", 0.5255, 0.981, 0.7508], ["O", 0.2228, 0.0982, 0.6958], ["O", 0.8595, 0.7155, 0.772], ["O", 0.5588, 0.8187, 0.6385], ["O", 0.8101, 0.1044, 0.6851], ["O", 0.6423, 0.4539, 0.6345], ["O", 0.0286, 0.676, 0.859], ["N", 0.0318, 0.2023, 0.9521], ["Ti", 0.5275, 0.3367, 0.6243], ["O", 0.371, 0.0055, 0.7715], ["Ti", 0.5732, 0.664, 0.5356], ["N", 0.2022, 0.0139, 0.9526], ["Ti", 0.7236, 0.1111, 0.8109], ["O", 0.9184, 0.6034, 0.6058], ["Ti", 0.5367, 0.8469, 0.843], ["O", 0.4902, 0.5787, 0.8912], ["N", 0.6883, 0.5239, 0.8526], ["O", 0.6773, 0.2453, 0.4926], ["Ti", 0.0835, 0.7956, 0.895], ["Ti", 0.6567, 0.1524, 0.9118], ["O", 0.999, 0.0592, 0.5686], ["N", 0.0221, 0.7099, 0.9489], ["O", 0.5995, 0.1911, 0.6397], ["O", 0.5042, 0.298, 0.566], ["Ti", 0.518, 0.2375, 0.51], ["Ti", 0.3217, 0.5644, 0.6159], ["O", 0.8782, 0.0734, 0.7955], ["Ti", 0.8676, 0.6532, 0.5482], ["Ti", 0.9289, 0.3074, 0.9166], ["Ti", 0.1668, 0.7565, 0.6583], ["N", 0.7631, 0.5566, 0.948], ["O", 0.9613, 0.9332, 0.9085], ["O", 0.6978, 0.652, 0.5788], ["O", 0.543, 0.5495, 0.4934], ["O", 0.743, 0.3312, 0.7147], ["Ti", 0.9171, 0.6001, 0.9177], ["O", 0.6334, 0.134, 0.7572], ["Ti", 0.5939, 0.6564, 0.6334], ["Ti", 0.1612, 0.2398, 0.7268], ["O", 0.3598, 0.8759, 0.4622]]}, "structure_after_r2scan": {"lattice_angstrom": [[10.88, 0.0, 0.0], [0.0, 10.88, 0.0], [0.0, 0.0, 30.122]], "sites_fractional": [["Si", 0.985, 0.9784, 0.4462], ["Si", 0.2783, 0.2758, 0.4563], ["Si", 0.9684, 0.4912, 0.4598], ["Si", 0.2669, 0.761, 0.453], ["Si", 0.4563, 0.989, 0.4469], ["Si", 0.7665, 0.281, 0.4484], ["Si", 0.4871, 0.4754, 0.45], ["Si", 0.777, 0.7783, 0.4516], ["Si", 0.1274, 0.3883, 0.415], ["Si", 0.3587, 0.132, 0.4031], ["Si", 0.1252, 0.8646, 0.4051], ["Si", 0.3739, 0.6201, 0.4078], ["Si", 0.6281, 0.3813, 0.4021], ["Si", 0.8745, 0.129, 0.4076], ["Si", 0.6199, 0.8804, 0.4107], ["Si", 0.8742, 0.6275, 0.4076], ["Si", 0.006, 0.2556, 0.3645], ["Si", 0.2439, 0.9965, 0.3598], ["Si", 0.9993, 0.7455, 0.3603], ["Si", 0.2464, 0.5008, 0.3624], ["Si", 0.4993, 0.2494, 0.3605], ["Si", 0.7477, 0.0018, 0.3627], ["Si", 0.502, 0.7484, 0.3631], ["Si", 0.753, 0.5058, 0.3596], ["Si", 0.125, 0.125, 0.316], ["Si", 0.375, 0.375, 0.316], ["Si", 0.125, 0.625, 0.316], ["Si", 0.375, 0.875, 0.316], ["Si", 0.625, 0.125, 0.316], ["Si", 0.875, 0.375, 0.316], ["Si", 0.625, 0.625, 0.316], ["Si", 0.875, 0.875, 0.316], ["Si", 0.0, 0.0, 0.2709], ["Si", 0.25, 0.25, 0.2709], ["Si", 0.0, 0.5, 0.2709], ["Si", 0.25, 0.75, 0.2709], ["Si", 0.5, 0.0, 0.2709], ["Si", 0.75, 0.25, 0.2709], ["Si", 0.5, 0.5, 0.2709], ["Si", 0.75, 0.75, 0.2709], ["Si", 0.125, 0.375, 0.2257], ["Si", 0.375, 0.125, 0.2257], ["Si", 0.125, 0.875, 0.2257], ["Si", 0.375, 0.625, 0.2257], ["Si", 0.625, 0.375, 0.2257], ["Si", 0.875, 0.125, 0.2257], ["Si", 0.625, 0.875, 0.2257], ["Si", 0.875, 0.625, 0.2257], ["Si", 0.0, 0.25, 0.1806], ["Si", 0.25, 0.0, 0.1806], ["Si", 0.0, 0.75, 0.1806], ["Si", 0.25, 0.5, 0.1806], ["Si", 0.5, 0.25, 0.1806], ["Si", 0.75, 0.0, 0.1806], ["Si", 0.5, 0.75, 0.1806], ["Si", 0.75, 0.5, 0.1806], ["Si", 0.125, 0.125, 0.1354], ["Si", 0.375, 0.375, 0.1354], ["Si", 0.125, 0.625, 0.1354], ["Si", 0.375, 0.875, 0.1354], ["Si", 0.625, 0.125, 0.1354], ["Si", 0.875, 0.375, 0.1354], ["Si", 0.625, 0.625, 0.1354], ["Si", 0.875, 0.875, 0.1354], ["Si", 0.0043, 0.997, 0.0902], ["Si", 0.2514, 0.2478, 0.0895], ["Si", 0.0048, 0.4989, 0.0896], ["Si", 0.2515, 0.7427, 0.0898], ["Si", 0.4972, 0.0054, 0.0911], ["Si", 0.7503, 0.2475, 0.0897], ["Si", 0.5045, 0.5, 0.0882], ["Si", 0.7485, 0.7481, 0.0906], ["Si", 0.1344, 0.3768, 0.0432], ["Si", 0.3703, 0.1193, 0.0426], ["Si", 0.1246, 0.8649, 0.045], ["Si", 0.3809, 0.6271, 0.0418], ["Si", 0.6287, 0.3705, 0.042], ["Si", 0.881, 0.1245, 0.0454], ["Si", 0.6216, 0.88, 0.0483], ["Si", 0.8708, 0.6179, 0.0459], ["Si", 0.9927, 0.2645, 0.0014], ["Si", 0.2697, 0.9636, 0.9994], ["Si", 0.9727, 0.7625, 0.0014], ["Si", 0.2853, 0.4742, 0.9971], ["Si", 0.4838, 0.2595, 0.999], ["Si", 0.7705, 0.9764, 0.0045], ["Si", 0.4861, 0.7823, 0.9997], ["Si", 0.7812, 0.469, 0.9975], ["O", 0.6146, 0.8343, 0.8937], ["O", 0.5083, 0.8165, 0.5298], ["N", 0.3623, 0.3955, 0.639], ["N", 0.4677, 0.6159, 0.6662], ["Ti", 0.6427, 0.3545, 0.8447], ["N", 0.1271, 0.9088, 0.6292], ["Ti", 0.1466, 0.0983, 0.5335], ["N", 0.8937, 0.3717, 0.9786], ["O", 0.5901, 0.1849, 0.857], ["O", 0.6136, 0.9679, 0.806], ["Ti", 0.7889, 0.8986, 0.908], ["O", 0.5789, 0.0343, 0.5719], ["N", 0.5364, 0.8084, 0.7381], ["N", 0.4181, 0.3437, 0.4723], ["Ti", 0.6414, 0.6427, 0.9174], ["Ti", 0.4412, 0.9669, 0.5433], ["Ti", 0.0302, 0.1715, 0.809], ["O", 0.2074, 0.1844, 0.5984], ["Ti", 0.3191, 0.5992, 0.9], ["N", 0.29, 0.3412, 0.746], ["O", 0.8625, 0.8643, 0.985], ["O", 0.5422, 0.1987, 0.9534], ["Ti", 0.3685, 0.4563, 0.7047], ["O", 0.1234, 0.5926, 0.7778], ["N", 0.2809, 0.8365, 0.6958], ["Ti", 0.8825, 0.6864, 0.652], ["N", 0.8061, 0.7158, 0.8918], ["Ti", 0.3087, 0.9196, 0.9113], ["O", 0.7498, 0.285, 0.9047], ["O", 0.001, 0.7759, 0.5521], ["O", 0.3904, 0.9862, 0.6182], ["O", 0.228, 0.7038, 0.6016], ["Ti", 0.6895, 0.1673, 0.696], ["O", 0.6426, 0.5598, 0.7522], ["N", 0.2471, 0.763, 0.8972], ["O", 0.3435, 0.2261, 0.8367], ["O", 0.7476, 0.7145, 0.5008], ["O", 0.246, 0.5285, 0.9483], ["O", 0.5706, 0.028, 0.6903], ["N", 0.2579, 0.5267, 0.8446], ["N", 0.2199, 0.6892, 0.5007], ["Ti", 0.9918, 0.9106, 0.5923], ["Ti", 0.8946, 0.947, 0.6941], ["O", 0.2482, 0.5921, 0.6755], ["O", 0.0192, 0.6919, 0.6915], ["Ti", 0.0744, 0.0653, 0.912], ["O", 0.0002, 0.2694, 0.7534], ["O", 0.8792, 0.498, 0.7175], ["N", 0.1905, 0.0249, 0.8679], ["O", 0.1292, 0.3392, 0.8201], ["Ti", 0.9778, 0.6111, 0.7479], ["O", 0.9206, 0.4951, 0.8], ["Ti", 0.1345, 0.6378, 0.5453], ["O", 0.9847, 0.1855, 0.8695], ["O", 0.0441, 0.9314, 0.7225], ["O", 0.773, 0.8877, 0.7272], ["N", 0.3777, 0.5914, 0.756], ["Ti", 0.406, 0.7196, 0.7111], ["Ti", 0.3038, 0.0668, 0.8254], ["O", 0.4944, 0.4138, 0.8164], ["O", 0.1985, 0.4826, 0.5825], ["N", 0.8795, 0.8569, 0.6389], ["O", 0.4142, 0.9569, 0.8601], ["Ti", 0.3101, 0.3691, 0.8099], ["Ti", 0.0733, 0.4916, 0.8388], ["Ti", 0.2341, 0.0389, 0.6331], ["Ti", 0.5494, 0.5859, 0.8058], ["Ti", 0.8632, 0.3655, 0.7604], ["O", 0.2649, 0.9908, 0.5462], ["N", 0.9815, 0.5604, 0.5123], ["O", 0.1281, 0.3264, 0.6727], ["Ti", 0.2059, 0.345, 0.6192], ["O", 0.8699, 0.3775, 0.4672], ["N", 0.1637, 0.1019, 0.779], ["N", 0.474, 0.0737, 0.4955], ["O", 0.8796, 0.8828, 0.465], ["N", 0.7588, 0.2955, 0.8057], ["Ti", 0.274, 0.665, 0.7985], ["N", 0.6646, 0.729, 0.8101], ["O", 0.5873, 0.7168, 0.9677], ["O", 0.3844, 0.3654, 0.9845], ["N", 0.7253, 0.6563, 0.6795], ["O", 0.4344, 0.707, 0.8299], ["N", 0.9835, 0.4505, 0.8906], ["Ti", 0.2023, 0.9458, 0.7427], ["Ti", 0.5529, 0.9945, 0.629], ["Ti", 0.6966, 0.7412, 0.7421], ["O", 0.2246, 0.8279, 0.7862], ["O", 0.7243, 0.0167, 0.9532], ["O", 0.7561, 0.0286, 0.8724], ["Ti", 0.804, 0.6449, 0.8324], ["O", 0.5237, 0.3951, 0.703], ["Ti", 0.6788, 0.4821, 0.6972], ["O", 0.2151, 0.229, 0.503], ["O", 0.4765, 0.6111, 0.581], ["N", 0.3867, 0.8809, 0.9725], ["O", 0.0663, 0.0332, 0.4865], ["Ti", 0.5362, 0.9828, 0.7491], ["O", 0.2257, 0.0975, 0.6914], ["O", 0.8711, 0.7119, 0.7729], ["O", 0.5866, 0.8316, 0.6295], ["O", 0.835, 0.1005, 0.6818], ["O", 0.6494, 0.4626, 0.6344], ["O", 0.0197, 0.6671, 0.8601], ["N", 0.0331, 0.2006, 0.9514], ["Ti", 0.5331, 0.3434, 0.6238], ["O", 0.3811, 0.0116, 0.7663], ["Ti", 0.5832, 0.6696, 0.5324], ["N", 0.1866, 0.9925, 0.9519], ["Ti", 0.7306, 0.1123, 0.8114], ["O", 0.9264, 0.6013, 0.6041], ["Ti", 0.5435, 0.8449, 0.8409], ["O", 0.4806, 0.5778, 0.9054], ["N", 0.6849, 0.5261, 0.85], ["O", 0.6796, 0.2441, 0.4911], ["Ti", 0.0725, 0.7816, 0.8994], ["Ti", 0.6557, 0.1508, 0.9118], ["O", 0.006, 0.0615, 0.5706], ["N", 0.0194, 0.6993, 0.9515], ["O", 0.6028, 0.199, 0.6424], ["O", 0.512, 0.3054, 0.5664], ["Ti", 0.5226, 0.2383, 0.5099], ["Ti", 0.3387, 0.5764, 0.6167], ["O", 0.8869, 0.08, 0.7959], ["Ti", 0.8755, 0.6554, 0.546], ["Ti", 0.927, 0.3014, 0.9157], ["Ti", 0.1717, 0.7501, 0.6612], ["N", 0.7515, 0.5418, 0.9478], ["O", 0.9638, 0.9241, 0.9026], ["O", 0.7067, 0.6505, 0.5762], ["O", 0.5493, 0.5533, 0.4913], ["O", 0.7477, 0.3236, 0.7131], ["Ti", 0.9102, 0.5856, 0.9227], ["O", 0.6495, 0.13, 0.755], ["Ti", 0.602, 0.6654, 0.6299], ["Ti", 0.1666, 0.2377, 0.7244], ["O", 0.3594, 0.8798, 0.4629]]}, "definitions": "The barrier for holes is the channel's valence edge less the insulator's, and that for electrons is the insulator's conduction edge less the channel's. By our own rule, the glass's valence edge passes over one filled level for every 20 anions, which in oxides usually puts it 0.2 to 0.7 eV under the highest, and with nitrogen can put it further. Its conduction edge passes over up to as many empty levels that are spread over fewer than ten atoms.", "notes_on_the_results": {"why_null": "Most of this design's stacks have no gap, so charge can cross their interfaces and pin the line-up. The mean barriers are left null, as are those of each stack with no gap."}, "run_times": ["r²SCAN and HSE06 on the channel's crystal in our DFT code (8 atoms): 26 s on 16 vCPUs (Intel Xeon).", "melt, quench and vibrations of the glass with PET-MAD, 6 runs (107 atoms): 1,959 to 2,448 s each on 4 vCPUs (AMD EPYC).", "r²SCAN relaxation of the glass in our DFT code, 6 runs (107 atoms): 174 to 356 s each on 16 vCPUs (AMD EPYC).", "levels of the glass in our DFT code, once with HSE06 and twice with dielectric-dependent PBE0, 6 runs (107 atoms): 289 to 565 s each on 16 vCPUs (AMD EPYC).", "melt and quench of the insulator on the channel with PET-MAD, 10 runs (225 atoms): 580 to 1,264 s each on 16 vCPUs (AMD EPYC, Intel Xeon).", "r²SCAN relaxation of the stack in our DFT code, 10 runs (225 atoms): 143 to 339 s each on 16 vCPUs (AMD EPYC, Intel Xeon)."]}